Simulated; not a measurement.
{"formula": "HfZrS6", "space_group": "Pm", "property": "Bader charges", "method": {"name": "r²SCAN+rVV10, with Bader's analysis of the density", "program": "our DFT code", "known_error": "In our tests on over 100 crystals, our DFT code's and VASP's mean charges of an element differed by 0.01 e in the median, and by about 0.3 e at most, in perchlorates, where our DFT code's match a calculation with all the electrons."}, "notes": ["Sites are numbered by element in the order of the structure's list, and are given only where an element's atoms differ by 0.05 e or more.", "A Bader charge is not an oxidation state: in a salt it's usually smaller, and in an alloy it also counts how the atoms share the space.", "Our own script averages the atoms' charges, and gives any maximum of the density on a bond between two like atoms of a non-metal or metalloid to those atoms.", "The values leave out spin–orbit coupling.", "The remaining notes are on the crystal's structure and ground state.", "The gap in r²SCAN+rVV10 is typically 20 to 30% too narrow, by our tests."], "values": {"mean_charges_e": {"Hf": 2.19, "Zr": 2.11, "S": -0.72}, "charges_of_unlike_sites_e": {"S1": -0.5, "S2": -1.13, "S3": -0.49, "S4": -0.52, "S5": -0.52, "S6": -1.14}, "mean_basin_volumes_Å3": {"Hf": 11.9, "Zr": 12.1, "S": 23.6}}, "structure": {"cell": {"a": 5.125, "b": 3.616, "c": 9.001, "beta": 97.41}, "sites": [["Hf", "1a", 0, 0, 0], ["Zr", "1b", 0.4303, 0.5, 0.6905], ["S", "1a", 0.1865, 0, 0.516], ["S", "1a", 0.478, 0, 0.9007], ["S", "1a", 0.5898, 0, 0.5132], ["S", "1b", 0.2441, 0.5, 0.1722], ["S", "1b", 0.839, 0.5, 0.175], ["S", "1b", 0.9532, 0.5, 0.7931]], "relaxed_in": "r²SCAN+rVV10", "starting_structure": "a calculated one from the Materials Project"}, "ground_state": {"method": "r²SCAN+rVV10", "program": "our DFT code", "energy_above_hull_meV_per_atom": 0, "magnetic_order": "none"}, "run_times": {"this_property": ["Our DFT code, r²SCAN+rVV10 single point with Bader charges (8 atoms, 252 k-points): 28 s on 4 vCPUs (AMD EPYC)."]}}